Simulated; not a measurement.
{"formula": "RbHg2TcBr8", "space_group": "P-1", "property": "effective masses", "method": {"name": "r²SCAN+rVV10 without spin–orbit coupling or phonons, as the bare bands' conductivity masses, averaged over each edge's carriers at 300 K", "program": "The DFT code and BoltzTraP2 26.3.1"}, "notes": ["A carrier's mass is the harmonic mean over directions.", "The distance to the next band is the least at one k-point, among the states within 0.1 eV of the edge.", "Spin–orbit coupling on its heavy atoms can change the masses markedly.", "The moments are held in their order, which a real crystal may have lost at 300 K. Another order, even of nearly the same energy, can halve or double a heavy mass.", "Values are capped at 50 mₑ. A heavier mass is only rough, and the interpolation's noise can make it far too light.", "The remaining notes are on the crystal's structure and ground state.", "Without a U, the gap in r²SCAN+rVV10 of a compound with moments on an open d shell can be several times too narrow.", "r²SCAN+rVV10 can choose the wrong magnetic order, or give one to a crystal that really has none."], "caution": "Some of these results are doubtful; see the notes after them.", "values": {"electron_mass_mₑ": 4.3, "electron_masses_by_direction_mₑ": {"along a": 1.8, "at 8° from c": 9.5, "at 2° from the normal to the ac plane": "over 50"}, "electron_density_of_states_mass_mₑ": 6.5, "effective_density_of_conduction_states_at_300_K_per_cm3": 4.2e+20, "distance_to_the_next_conduction_band_of_its_spin_eV": 0.24, "hole_mass_mₑ": 2.4, "hole_masses_by_direction_mₑ": {"at 11° from the normal to the bc plane": 0.96, "at 8° from c": 4.4, "normal to the ac plane": "over 50"}, "hole_density_of_states_mass_mₑ": 4.8, "effective_density_of_valence_states_at_300_K_per_cm3": 2.6e+20, "distance_to_the_next_valence_band_of_its_spin_eV": 0.68}, "structure": {"cell": {"a": 6.71, "b": 6.743, "c": 8.776, "alpha": 72.88, "beta": 82.39, "gamma": 81.12}, "sites": [["Rb", "1a", 0, 0, 0], ["Hg", "2i", 0.4969, 0.548, 0.2229], ["Tc", "1g", 0, 0.5, 0.5], ["Br", "2i", 0.0754, 0.5329, 0.7691], ["Br", "2i", 0.1855, 0.8092, 0.3561], ["Br", "2i", 0.329, 0.2719, 0.4833], ["Br", "2i", 0.5026, 0.7898, 0.9225]], "relaxed_in": "r²SCAN+rVV10", "starting_structure": "a calculated one from the Alexandria database"}, "ground_state": {"method": "r²SCAN+rVV10", "program": "dft", "energy_above_hull_meV_per_atom": 62, "magnetic_order": "antiferromagnetic", "kind_of_order_is_decided_in_this_method": false}, "notes_on_the_results": {"notes": ["Electrons: 1.76 mₑ along a, 9.52 at 8° from c and 54 at 2° from the normal to the ac plane, with a harmonic mean of 4.34. Their density-of-states mass, with all bands and valleys, is 6.49 mₑ. At the edge's own wavevector, the next band of its spin lies 0.32 eV higher. Among the states within 0.1 eV of the edge, that vertical distance falls to about 0.24 eV.", "Holes: 0.96 mₑ at 11° from the normal to the bc plane, 4.43 at 8° from c and 400 normal to the ac plane, with a harmonic mean of 2.37. Their density-of-states mass, with all bands and valleys, is 4.76 mₑ. At the edge's own wavevector, the next band of its spin lies 0.79 eV lower. Among the states within 0.1 eV of the edge, that vertical distance falls to about 0.68 eV.", "HSE06 puts a band edge in another valley, so the masses may differ from these.", "The gap of these bands, 0.69 eV, is well under HSE06's, 1.57, so their edges may be other states than the real ones, or have other shapes.", "The magnetic cell is twice as large as the crystal's primitive cell. That folds the bands, so the next band can be the same one, brought from another wavevector.", "The remaining notes are on the crystal's structure and ground state.", "The crystal's relaxation moved far from the starting structure.", "Started from a learned potential's guess instead, DFT relaxes the crystal into another form, with space group P-1 and 29.65 Å³ per atom, which is 7 meV per atom lower, and which the energy above the hull doesn't count.", "The magnetic order is undecided, since the lowest states are too close to rank with confidence.", "The gap depends on the order: in r²SCAN+rVV10 and on the same k-points, another state, with a net moment of 2.0 μB per formula unit, has a gap that is 0.05 eV narrower."], "on_the_method": {"known_error": "We have no test on magnets or on bands as narrow as its electrons', whose masses depend strongly on the functional, and whose real carriers often hop as small polarons."}}, "run_times": {"this_property": ["r²SCAN+rVV10 single point with band energies, 6 runs (24 atoms, 60 k-points, spin-polarised): from 15 s (bands at 2 k-points) to 7.4 min (bands at 320 k-points) on 16 vCPUs, summing to 20 min.", "BoltzTraP2, band interpolation and Boltzmann transport (24 atoms, 8 bands, 558 irreducible k-points): 4 s on 4 vCPUs (Intel Xeon).", "Together these used 5.3 vCPU-hours."]}}